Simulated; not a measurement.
{"material": "amorphous Zr₀.₉La₀.₁O₁.₆₇N₀.₁₉ on GaN", "family": "amorphous insulators on GaN and silicon carbide", "design": {"channel": "GaN", "host": "Zr", "guest": "La", "share": 0.1, "nitrogen": 0.1}, "what": "one cell of amorphous Zr₀.₉La₀.₁O₁.₆₇N₀.₁₉", "formula": "La4Zr31N6O59", "method": "Quenched from the melt with the learned potential PET-MAD, which also gave the vibrations, and relaxed with its cell in r²SCAN (our DFT code). The gap with vibrations is from one snapshot, so its difference from the gap at rest is noisy. A gap is at Γ. It passes over one filled level for every 20 anions, and up to as many empty ones that are spread over fewer than ten atoms. The optical permittivity is from r²SCAN in VASP.", "check_against_measurements": {"summary": "Barriers for holes were compared with 18 photoemission values from three groups, mostly of simple oxides on GaN. A change of insulator within one group's values was 0.63 eV off, against 1.03 eV for predicting no change, but among the metal oxides alone it was hardly better than predicting no change. Barriers for electrons failed the same check (1.6 eV off, no better than no change), and oxynitrides, the interface's own dipole and the other properties are unchecked.", "properties": {"barrier for holes": {"bar": "missed, with an error in a change of 0.63 eV, where 0.5 was allowed and predicting no change gives 1.03", "least_change_taken_as_resolved": "0.65 eV"}}, "failed": {"barrier for electrons": "an error in a change of 1.63 eV, against a bar of 0.50 and 1.60 for predicting no change"}}, "known_limit": "Against 12 measured cases on GaN and SiC, ten of this method's conduction edges were within about 0.8 eV, as often high as low. MgO's was about 3 eV too low, and that of an oxide of Al and Ti 1.5 eV too high. So a change in the barrier for electrons between insulators was no better than predicting none.", "caveats": ["By our own rule, a cell is partly crystallised if its cations' strongest Bragg peak is over half a perfect crystal's. Glassy ones have 0.15 to 0.4 of it, and some lie between.", "The hybrid's gaps of these glasses can miss those of real films by about 2 eV either way. Silica's is 9.9 eV against a measured 8.9 (Afanas'ev and Stesmans, 2000), and MgO's barriers on GaN are 2.3 eV for holes and 0.1 for electrons, against a measured 1.2 and 2.8 (Supardan and colleagues, 2019)."], "quench_ps": 13.8, "partly_crystallised": false, "density_g_cm3": 5.429, "optical_permittivity_zz": 4.778, "gap_ev": {"r2scan": 3.665, "hse06": 4.608, "dielectric_dependent_pbe0": 5.015, "dielectric_dependent_pbe0_with_vibrations": 4.722}, "cations": {"La": {"anions_around": 7.0, "median_bond_angstrom": 2.473}, "Zr": {"anions_around": 6.355, "median_bond_angstrom": 2.136}}, "largest_force_left_ev_angstrom": 0.037, "structure_from_learned_potential": {"lattice_angstrom": [[11.07, 0.0, 0.0], [0.0, 11.07, 0.0], [0.0, 0.0, 11.07]], "sites_fractional": [["La", 0.9662, 0.808, 0.2196], ["Zr", 0.5415, 0.8514, 0.2248], ["La", 0.9423, 0.1352, 0.95], ["Zr", 0.3724, 0.5256, 0.5464], ["Zr", 0.4849, 0.8456, 0.5486], ["O", 0.6936, 0.8562, 0.5781], ["O", 0.4475, 0.5278, 0.911], ["Zr", 0.5098, 0.1599, 0.096], ["O", 0.9702, 0.3055, 0.4573], ["O", 0.9803, 0.1292, 0.1806], ["O", 0.9899, 0.8878, 0.5977], ["O", 0.4573, 0.938, 0.3855], ["O", 0.5867, 0.0422, 0.2248], ["Zr", 0.506, 0.6714, 0.8046], ["O", 0.9028, 0.6519, 0.095], ["O", 0.1341, 0.5124, 0.1358], ["O", 0.9626, 0.5791, 0.8461], ["O", 0.3622, 0.8309, 0.2015], ["Zr", 0.9848, 0.5086, 0.0182], ["O", 0.5911, 0.3025, 0.0043], ["Zr", 0.5377, 0.1123, 0.3955], ["O", 0.2999, 0.8479, 0.5472], ["La", 0.0071, 0.2245, 0.6473], ["N", 0.3579, 0.4781, 0.2108], ["Zr", 0.1509, 0.9409, 0.6753], ["O", 0.8516, 0.7541, 0.4176], ["Zr", 0.7892, 0.0846, 0.2412], ["Zr", 0.845, 0.9348, 0.4934], ["O", 0.2098, 0.2911, 0.7059], ["O", 0.347, 0.6431, 0.3973], ["O", 0.5152, 0.4639, 0.4393], ["O", 0.6657, 0.5008, 0.1961], ["O", 0.0107, 0.4922, 0.337], ["O", 0.6256, 0.4934, 0.7538], ["N", 0.4111, 0.178, 0.8095], ["Zr", 0.7083, 0.652, 0.0648], ["Zr", 0.1462, 0.5921, 0.7737], ["O", 0.7433, 0.508, 0.4529], ["O", 0.8682, 0.9312, 0.9197], ["O", 0.3415, 0.1423, 0.1735], ["Zr", 0.2204, 0.8242, 0.9408], ["O", 0.5369, 0.6813, 0.138], ["O", 0.9301, 0.357, 0.1044], ["O", 0.5285, 0.6577, 0.6008], ["O", 0.1348, 0.7224, 0.317], ["Zr", 0.5098, 0.565, 0.2818], ["Zr", 0.272, 0.8419, 0.3571], ["Zr", 0.2386, 0.2508, 0.882], ["O", 0.5772, 0.7325, 0.3724], ["O", 0.8249, 0.3776, 0.6232], ["Zr", 0.3407, 0.3023, 0.2954], ["O", 0.5249, 0.2589, 0.2556], ["O", 0.0504, 0.0647, 0.7725], ["Zr", 0.6374, 0.3962, 0.5751], ["N", 0.722, 0.8389, 0.1373], ["O", 0.1658, 0.9774, 0.3211], ["O", 0.2055, 0.6433, 0.958], ["O", 0.447, 0.3749, 0.6462], ["O", 0.3633, 0.3253, 0.9917], ["Zr", 0.5135, 0.3541, 0.843], ["Zr", 0.9271, 0.4856, 0.5054], ["O", 0.8347, 0.0785, 0.6232], ["N", 0.7432, 0.1208, 0.0599], ["O", 0.4991, 0.0448, 0.5934], ["O", 0.3991, 0.7902, 0.9179], ["O", 0.2663, 0.9694, 0.826], ["Zr", 0.7138, 0.6817, 0.5059], ["Zr", 0.2991, 0.4981, 0.0281], ["Zr", 0.4489, 0.9799, 0.8401], ["O", 0.9269, 0.3186, 0.8343], ["O", 0.6374, 0.0092, 0.8146], ["O", 0.2095, 0.0881, 0.585], ["O", 0.4864, 0.8427, 0.7267], ["O", 0.6562, 0.2707, 0.7511], ["N", 0.778, 0.4844, 0.9775], ["O", 0.1267, 0.9138, 0.0757], ["O", 0.2581, 0.4252, 0.4353], ["O", 0.0617, 0.5248, 0.6199], ["O", 0.7986, 0.263, 0.2722], ["Zr", 0.1624, 0.0767, 0.1711], ["Zr", 0.7356, 0.3567, 0.1079], ["La", 0.8974, 0.7872, 0.7715], ["Zr", 0.1916, 0.5493, 0.3076], ["O", 0.6619, 0.7227, 0.8973], ["O", 0.5066, 0.9905, 0.0142], ["O", 0.1634, 0.4276, 0.9085], ["O", 0.1466, 0.1583, 1.0], ["N", 0.1164, 0.7768, 0.7861], ["O", 0.6252, 0.2311, 0.5156], ["Zr", 0.8171, 0.4646, 0.7929], ["Zr", 0.9879, 0.3053, 0.2772], ["O", 0.3829, 0.2061, 0.4425], ["Zr", 0.7043, 0.9525, 0.9886], ["O", 0.7074, 0.0402, 0.4132], ["Zr", 0.6658, 0.1108, 0.6664], ["Zr", 0.3467, 0.1965, 0.6257], ["O", 0.3185, 0.5956, 0.707], ["O", 0.164, 0.2607, 0.2597], ["O", 0.8199, 0.6197, 0.6505], ["O", 0.9091, 0.9736, 0.3295]]}, "structure_after_r2scan": {"lattice_angstrom": [[10.926, -0.134, 0.024], [-0.134, 10.866, -0.386], [0.024, -0.386, 11.381]], "sites_fractional": [["La", 0.9818, 0.8209, 0.2181], ["Zr", 0.5432, 0.8485, 0.2314], ["La", 0.9427, 0.1441, 0.9564], ["Zr", 0.3614, 0.5337, 0.5413], ["Zr", 0.4966, 0.8408, 0.5405], ["O", 0.6991, 0.8537, 0.5655], ["O", 0.4382, 0.529, 0.9156], ["Zr", 0.5176, 0.1519, 0.105], ["O", 0.9636, 0.2943, 0.4592], ["O", 0.9738, 0.1205, 0.1751], ["O", 0.9948, 0.904, 0.6012], ["O", 0.4592, 0.9367, 0.3902], ["O", 0.5802, 0.0387, 0.2308], ["Zr", 0.4968, 0.6579, 0.797], ["O", 0.9032, 0.6601, 0.0915], ["O", 0.1248, 0.5234, 0.1354], ["O", 0.9436, 0.5765, 0.8419], ["O", 0.3626, 0.8271, 0.2061], ["Zr", 0.9774, 0.5035, 0.0155], ["O", 0.5683, 0.3102, 0.0262], ["Zr", 0.5423, 0.118, 0.401], ["O", 0.3001, 0.8485, 0.5511], ["La", 0.0257, 0.2329, 0.6478], ["N", 0.3506, 0.4715, 0.2034], ["Zr", 0.1617, 0.9319, 0.6695], ["O", 0.8584, 0.773, 0.3916], ["Zr", 0.787, 0.071, 0.2388], ["Zr", 0.8506, 0.9513, 0.4929], ["O", 0.2286, 0.2888, 0.7222], ["O", 0.3485, 0.6489, 0.3958], ["O", 0.4915, 0.4489, 0.4203], ["O", 0.6705, 0.5066, 0.206], ["O", 0.0072, 0.4891, 0.348], ["O", 0.6181, 0.4983, 0.7585], ["N", 0.4354, 0.1681, 0.7923], ["Zr", 0.7118, 0.6521, 0.064], ["Zr", 0.1379, 0.5768, 0.7831], ["O", 0.7376, 0.5008, 0.4475], ["O", 0.8709, 0.9369, 0.9176], ["O", 0.3432, 0.1496, 0.1706], ["Zr", 0.2208, 0.8259, 0.9344], ["O", 0.5415, 0.6784, 0.1402], ["O", 0.9261, 0.3556, 0.1107], ["O", 0.5368, 0.629, 0.587], ["O", 0.1335, 0.7257, 0.3239], ["Zr", 0.5043, 0.5608, 0.2783], ["Zr", 0.2739, 0.8512, 0.3591], ["Zr", 0.2415, 0.1801, 0.8589], ["O", 0.5792, 0.7334, 0.3717], ["O", 0.8056, 0.3906, 0.6264], ["Zr", 0.3462, 0.3069, 0.3049], ["O", 0.5316, 0.2581, 0.2677], ["O", 0.0765, 0.0898, 0.7851], ["Zr", 0.6216, 0.4256, 0.5713], ["N", 0.7305, 0.8584, 0.1436], ["O", 0.167, 0.9772, 0.3084], ["O", 0.2122, 0.6481, 0.9571], ["O", 0.4357, 0.3889, 0.6345], ["O", 0.3383, 0.3199, 0.9589], ["Zr", 0.5053, 0.3502, 0.8641], ["Zr", 0.9263, 0.4794, 0.5161], ["O", 0.8329, 0.0956, 0.6271], ["N", 0.7284, 0.1256, 0.0661], ["O", 0.51, 0.0347, 0.5934], ["O", 0.4023, 0.7942, 0.9001], ["O", 0.2739, 0.9814, 0.8312], ["Zr", 0.7336, 0.6863, 0.475], ["Zr", 0.2824, 0.4883, 0.0231], ["Zr", 0.4649, 0.9687, 0.8284], ["O", 0.9239, 0.3086, 0.8317], ["O", 0.6509, 0.0042, 0.8094], ["O", 0.2206, 0.0859, 0.5947], ["O", 0.4991, 0.8248, 0.7134], ["O", 0.6701, 0.2764, 0.7964], ["N", 0.7695, 0.4747, 0.987], ["O", 0.131, 0.9141, 0.07], ["O", 0.2457, 0.4314, 0.4308], ["O", 0.0655, 0.4861, 0.6331], ["O", 0.7933, 0.2582, 0.2741], ["Zr", 0.1638, 0.0849, 0.1673], ["Zr", 0.7311, 0.3511, 0.1217], ["La", 0.893, 0.7819, 0.7667], ["Zr", 0.1869, 0.55, 0.3041], ["O", 0.666, 0.7309, 0.908], ["O", 0.5087, 0.9902, 0.0023], ["O", 0.1303, 0.4412, 0.9107], ["O", 0.1483, 0.1642, 0.0097], ["N", 0.1153, 0.7751, 0.7834], ["O", 0.6045, 0.2403, 0.5433], ["Zr", 0.7998, 0.4344, 0.8075], ["Zr", 0.9811, 0.3016, 0.2841], ["O", 0.3747, 0.1948, 0.4381], ["Zr", 0.7045, 0.9433, 0.986], ["O", 0.7103, 0.0444, 0.4111], ["Zr", 0.6651, 0.1266, 0.6829], ["Zr", 0.3662, 0.2045, 0.6206], ["O", 0.3165, 0.6007, 0.7096], ["O", 0.1612, 0.2631, 0.2649], ["O", 0.8575, 0.645, 0.6011], ["O", 0.9196, 0.9937, 0.3405]]}, "run_times": ["r²SCAN and HSE06 on the channel's crystal in our DFT code (4 atoms): 11 s on 16 vCPUs (Intel Xeon).", "melt, quench and vibrations of the glass with PET-MAD, 6 runs (100 atoms): 1,982 to 2,131 s each on 4 vCPUs (AMD EPYC).", "r²SCAN relaxation of the glass in our DFT code, 6 runs (100 atoms): 198 to 574 s each on 16 vCPUs (AMD EPYC, Intel Xeon).", "levels of the glass in our DFT code, once with HSE06 and twice with dielectric-dependent PBE0, 6 runs (100 atoms): 245 to 696 s each on 16 vCPUs (AMD EPYC, Intel Xeon).", "melt and quench of the insulator on the channel with PET-MAD, 10 runs (282 atoms): 666 to 2,297 s each on 16 vCPUs (AMD EPYC, Intel Xeon).", "r²SCAN relaxation of the stack in our DFT code, 10 runs (372 atoms): 451 to 1,053 s each on 16 vCPUs (AMD EPYC, Intel Xeon)."]}